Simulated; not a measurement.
{"formula": "C32H28Cl2CuN4", "space_group": "P-1", "property": "effective masses", "method": {"name": "r²SCAN+rVV10 without spin–orbit coupling or phonons, as the bare bands' conductivity masses, averaged over each edge's carriers at 300 K", "program": "The DFT code and BoltzTraP2 26.3.1"}, "notes": ["A carrier's mass is the harmonic mean over directions.", "The distance to the next band is the least at one k-point, among the states within 0.1 eV of the edge.", "A density-of-states mass is that of one band with both spins which would hold as many carriers.", "The moments are held in their order, which a real crystal may have lost at 300 K. Another order, even of nearly the same energy, can halve or double a heavy mass.", "Values are capped at 50 mₑ. A heavier mass is only rough, and the interpolation's noise can make it far too light.", "Coordinates of k are in the reciprocal axes of the conventional cell.", "The remaining notes are on the crystal's structure and ground state.", "r²SCAN binds monovalent Cu in halides too weakly against divalent Cu and the metal, by 0.3 to 0.5 eV for each Cu atom in our tests against measurement. So it makes the real CuCl, CuBr and CuI unstable, and halides with less Cu too stable.", "Without a U, the gap in r²SCAN+rVV10 of a compound with moments on an open d shell can be several times too narrow.", "r²SCAN+rVV10 can choose the wrong magnetic order, or give one to a crystal that really has none."], "caution": "Some of these results are doubtful; see the notes after them.", "values": {"electron_mass_mₑ": "over 50", "electron_masses_by_direction_mₑ": {"at 20° from [110]": "over 50", "at 8° from [1−10]": "over 50", "normal to the ab plane": "over 50"}, "electron_density_of_states_mass_mₑ": 11, "effective_density_of_conduction_states_at_300_K_per_cm3": 9.3e+20, "conduction_bottom_at": "near k = (0.4, −0.2, 0.17)", "distance_to_the_next_conduction_band_of_its_spin_eV": 1.66, "distance_to_the_conduction_bottom_of_the_other_spin_eV": 1.66, "hole_mass_mₑ": "over 50", "hole_masses_by_direction_mₑ": {"at 7° from [110]": 38, "at 19° from [1−10]": "over 50", "normal to the ab plane": "over 50"}, "hole_density_of_states_mass_mₑ": 9.6, "effective_density_of_valence_states_at_300_K_per_cm3": 7.5e+20, "valence_top_at": "zone-boundary point k = (0, 0.5, −0.5)", "distance_to_the_next_valence_band_of_its_spin_eV": 0.19, "distance_to_the_valence_top_of_the_other_spin_eV": 0.2}, "structure": {"cell": {"a": 5.901, "b": 7.276, "c": 15.465, "alpha": 101.86, "beta": 96.67, "gamma": 93.99}, "sites": [["N", "2i", 0.1992, 0.2005, 0.0838], ["N", "2i", 0.4864, 0.4185, 0.1346], ["H", "2i", 0.016, 0.9128, 0.5755], ["H", "2i", 0.1103, 0.6557, 0.2931], ["H", "2i", 0.1478, 0.3831, 0.5288], ["H", "2i", 0.1739, 0.4804, 0.8141], ["H", "2i", 0.198, 0.8381, 0.448], ["H", "2i", 0.2573, 0.2328, 0.3427], ["H", "2i", 0.2467, 0.8799, 0.8893], ["H", "2i", 0.2466, 0.4988, 0.9295], ["H", "2i", 0.2383, 0.5705, 0.6824], ["H", "2i", 0.343, 0.3126, 0.8517], ["H", "2i", 0.4051, 0.0443, 0.6511], ["H", "2i", 0.442, 0.2684, -0.0007], ["H", "2i", 0.433, 0.1794, 0.4622], ["H", "2i", 0.5191, 0.0265, 0.8084], ["Cu", "1a", 0, 0, 0], ["C", "2i", 0.0242, 0.1879, 0.2213], ["C", "2i", 0.0676, 0.9046, 0.6442], ["C", "2i", 0.0863, 0.1779, 0.3104], ["C", "2i", 0.1889, 0.2694, 0.173], ["C", "2i", 0.1949, 0.888, 0.8205], ["C", "2i", 0.2715, 0.6455, 0.3325], ["C", "2i", 0.2859, 0.9782, 0.6863], ["C", "2i", 0.3074, 0.4599, 0.8651], ["C", "2i", 0.3099, 0.3729, 0.5677], ["C", "2i", 0.3219, 0.7488, 0.4196], ["C", "2i", 0.3495, 0.9691, 0.7747], ["C", "2i", 0.3676, 0.4093, 0.2054], ["C", "2i", 0.3599, 0.4778, 0.6546], ["C", "2i", 0.3791, 0.2923, 0.0631], ["C", "2i", 0.4296, 0.5293, 0.2947], ["C", "2i", 0.4694, 0.2601, 0.5302], ["Cl", "2i", 0.1595, 0.7777, 0.0683]], "relaxed_in": "r²SCAN+rVV10", "starting_structure": "a measured one from the Crystallography Open Database"}, "ground_state": {"method": "r²SCAN+rVV10", "program": "dft", "energy_above_hull_meV_per_atom": 186, "magnetic_order": "ferromagnetic", "kind_of_order_is_decided_in_this_method": false}, "notes_on_the_results": {"notes": ["Electrons, whose edge lies at a point near k = (0.4, −0.2, 0.17): 64 mₑ at 20° from [110], 130 at 8° from [1−10] and 7200 normal to the ab plane, with a harmonic mean of 130. Their density-of-states mass, that of one band with both spins which would hold as many carriers as all their valleys do, is 11.1 mₑ. At the edge's own wavevector, the next band of its spin lies 1.72 eV higher. Among the states within 0.1 eV of the edge, that vertical distance falls to about 1.66 eV. The other spin's edge lies about 1.66 eV higher.", "Holes, whose edge lies at the zone-boundary point k = (0, 0.5, −0.5): 38.2 mₑ at 7° from [110], 95 at 19° from [1−10] and 2300 normal to the ab plane, with a harmonic mean of 81. Their density-of-states mass, that of one band with both spins which would hold as many carriers as all their valleys do, is 9.62 mₑ. At the edge's own wavevector, the next band of its spin lies 0.25 eV lower. Among the states within 0.1 eV of the edge, that vertical distance falls to about 0.19 eV. The other spin's edge lies about 0.20 eV lower.", "HSE06 puts the conduction bottom at zone-boundary point k = (0.5, −0.5, 0.5), so the electrons' masses may differ from these.", "HSE06 puts the valence top at zone-boundary point k = (0.5, 0, 0), so the holes' masses may differ from these.", "The gap of these bands, 1.53 eV, is well under HSE06's, 3.04, but HSE06 can overstate the gaps of such compounds, so either may be the nearer.", "The remaining notes are on the crystal's structure and ground state.", "The magnetic order is undecided, since the lowest states are too close to rank with confidence."], "on_the_method": {"known_error": "We have no test on magnets or on crystals of molecules or on bands as narrow as its electrons' and holes', whose masses depend strongly on the functional, and whose real carriers often hop as small polarons."}}, "run_times": {"this_property": ["r²SCAN+rVV10 single point with band energies, 5 runs (67 atoms, 64 k-points, spin-polarised): from 35 s (bands at 2 k-points) to 2.4 min (bands at 320 k-points) on 16 vCPUs (AMD EPYC), summing to 7.2 min.", "BoltzTraP2, band interpolation and Boltzmann transport (67 atoms, 6 bands, 51 irreducible k-points): 3 s on 4 vCPUs (AMD EPYC).", "Together these used 1.9 vCPU-hours."]}}